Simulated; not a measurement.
{"material": "amorphous Si₄₉Ga₂₁Te₃₀", "family": "selector and phase-change alloys", "design": {"base": "Si", "second": "Te", "second_percent": 30, "third": "Ga", "third_percent": 21, "fourth": null, "fourth_percent": 0}, "nominal_atomic_percent": {"Ga": 21.0, "Si": 49.0, "Te": 30.0}, "method": "One cell of this glass, which learned potentials quenched from the melt and DFT then relaxed. One cell's values scatter about the glass's. The melts were cooled under a load, which was chosen to bring six trial glasses near their measured densities. So fast a quench leaves more disorder than a real glass has, and the composition may really crystallise or unmix. The cells were relaxed in r²SCAN+rVV10 at one k-point, without spin, first by VASP and then more tightly by our DFT code, which moved this cell's atoms by up to 0.86 Å. The density, the neighbours, the spectrum and HSE06's levels are our DFT code's, of the cells as it left them. The moduli, the formation energy and any dielectric constant are VASP's, of the cells as VASP had left them. A cell counts as relaxed if no force is over 0.15 eV/Å. A learned potential proposes how the ions follow a strain or a field, and directions in which it slides are pinned. That can leave one cell's modulus a fifth too high. The moduli are Voigt's averages, an upper bound. Neighbours are counted within 0.4 Å of the sum of their covalent radii but not across four-membered rings, and their means are over the atoms. The mean bond length averages each kind of bond's median. The formation energy is from the elements' crystals and molecules, whose runs had their own cutoff and k-meshes, with no correction. The electrons' responses are plain r²SCAN's. The spectrum is our DFT code's, of independent electrons on a 2×2×2 mesh, with the empty bands raised by HSE06's shift. Tauc's line is fitted where α is 100,000 to 400,000 per cm. The index is at 1550 nm, from that spectrum alone. The index leaves out the defects' absorption, below the Tauc gap or under 0.25 eV in r²SCAN. From that cut up to the foot of the range of Tauc's fit, or to 0.2 eV above the cut if that is higher, ε₂ is capped by a curve of Tauc's form, (1 − cut/E)², which is scaled to meet the spectrum there, so that ε₂ falls to zero with no step. That shape is a choice. The cut, and the share of ε₂ that the cap keeps, are the whole glass's. A nearly gapless cell's index can be a fifth from the others'. In plain r²SCAN this cell's gap is 0.55 eV at Γ, but 0.42 eV on the spectrum's mesh, so a gap at Γ overstates its band gap.", "check_against_measurements": {"summary": "Against measurements on chalcogenide films and glasses, this method's mean error, and its root-mean-square error in a change, were: density 3% low and 4% (32 cases, and 1 with no value); Young's modulus 14% low and 20% (32 cases); index 7% high and 11% (18 cases); dielectric constant κ 4% high and 24% (8 cases, and 2 with no value); Tauc gap 22% low and 29% (27 cases). Over amorphous materials of all sorts, they were 1% high and 2% for 50 bond lengths, and 1% high and 13% for 53 coordination numbers. Between like materials the Tauc gap did no better than predicting no change. There were too few cases to judge dielectric constant κ. No formation energy or thermal conductivity was compared. The check didn't have the cap on the spectrum, or our DFT code's relaxation, spectra and levels, so the errors with those are untested.", "properties": {"density": {"bar": "met", "least_change_taken_as_resolved": "10%"}, "Young's modulus": {"bar": "missed, with an error in a change of 20%, against a bar of 13% and 44% for predicting no change", "least_change_taken_as_resolved": "22%"}, "refractive index": {"bar": "missed, with an error in a change of 11%, against a bar of 3.5% and 22% for predicting no change", "least_change_taken_as_resolved": "13%"}, "mean bond length": {"bar": "missed, with an error in a change of 2.7% among films, against a bar of 2% and 22% for predicting no change", "least_change_taken_as_resolved": "4%"}, "mean coordination number": {"bar": "missed, with an error in a change of 13% (15% among films), against a bar of 10% and 69% for predicting no change", "least_change_taken_as_resolved": "17%"}}, "failed": {"Tauc gap, between like materials": "an error in a change of 29%, against a bar of 9% and 24% for predicting no change"}}, "atoms_in_the_cell": {"Ga": 20, "Si": 47, "Te": 29}, "density_g_per_cm3": 4.313, "youngs_modulus_gpa": null, "mean_coordination": 3.562, "mean_bond_length_angstrom": 2.506, "formation_energy_ev_per_atom": 0.017, "refractive_index": 3.754, "tauc_gap_ev": 1.006, "bulk_modulus_gpa": null, "shear_modulus_gpa": null, "hse06_gap_between_levels_at_gamma_ev": 0.839, "failures": ["It gave no response to a field. As VASP had left it, its gap in r²SCAN is under 0.25 eV on the spectrum's finer mesh, which is too narrow for a finite field, and its response is left out."], "structure_from_the_learned_potential": {"cubic_cell_side_angstrom": 13.436, "positions_angstrom": {"Ga": [[6.877, 4.277, 2.636], [2.771, 8.284, 9.726], [12.206, 10.65, 13.262], [7.534, 1.136, 8.637], [10.727, 2.766, 9.705], [5.618, 6.497, 4.858], [11.427, 9.517, 9.496], [1.806, 10.418, 6.171], [8.369, 5.992, 10.108], [9.827, 2.692, 5.469], [2.277, 3.394, 6.444], [12.345, 5.675, 3.843], [5.786, 10.478, 2.708], [0.277, 13.237, 2.779], [5.448, 11.976, 6.164], [12.111, 1.646, 5.461], [6.717, 9.714, 12.468], [6.858, 8.991, 8.68], [12.908, 13.393, 10.477], [0.941, 5.822, 2.523]], "Si": [[3.28, 8.392, 0.155], [3.877, 0.873, 10.117], [1.023, 5.749, 11.324], [8.187, 11.287, 0.037], [4.612, 9.716, 9.098], [4.957, 13.138, 0.289], [10.568, 0.557, 12.855], [4.001, 2.621, 4.836], [7.942, 0.61, 2.571], [9.082, 12.541, 11.724], [1.5, 2.4, 0.067], [7.853, 2.544, 12.402], [0.132, 3.675, 12.142], [12.628, 12.963, 12.78], [0.866, 11.762, 9.529], [11.359, 12.496, 2.568], [5.371, 13.04, 11.4], [13.246, 7.261, 12.592], [11.542, 3.927, 13.406], [6.767, 12.297, 1.545], [1.531, 6.362, 9.08], [1.195, 7.668, 1.004], [3.685, 11.218, 7.537], [2.915, 12.069, 0.54], [1.842, 12.265, 4.444], [12.706, 9.192, 11.49], [3.024, 10.391, 12.393], [7.474, 13.079, 6.755], [0.023, 6.802, 7.405], [10.132, 2.688, 12.028], [0.884, 8.206, 5.703], [3.603, 3.065, 2.595], [4.977, 10.744, 11.16], [4.822, 1.918, 0.909], [9.882, 11.413, 9.754], [10.086, 0.791, 1.686], [11.204, 2.85, 2.114], [1.367, 3.447, 2.178], [7.09, 2.389, 1.236], [11.343, 7.454, 8.232], [1.368, 9.932, 10.855], [8.636, 0.616, 4.899], [1.093, 0.116, 0.529], [13.159, 2.124, 3.234], [10.318, 4.367, 3.738], [7.452, 0.629, 11.004], [2.563, 12.992, 8.617]], "Te": [[4.567, 5.3, 1.995], [8.902, 3.317, 7.902], [10.096, 10.379, 1.5], [11.966, 8.287, 4.565], [0.13, 9.756, 1.908], [5.732, 8.287, 1.033], [9.787, 7.245, 6.28], [3.135, 10.625, 2.666], [5.069, 2.027, 8.28], [2.576, 6.906, 4.374], [3.361, 4.804, 8.37], [7.212, 6.56, 7.756], [12.978, 10.896, 7.582], [6.753, 4.694, 11.64], [10.993, 5.685, 10.006], [8.567, 10.836, 7.596], [8.427, 8.571, 10.844], [0.009, 2.526, 9.861], [6.383, 3.369, 5.163], [10.892, 0.111, 8.773], [6.384, 9.686, 5.041], [3.509, 6.56, 11.799], [10.757, 12.515, 5.013], [8.609, 6.116, 2.97], [4.151, 0.08, 4.306], [3.676, 2.846, 12.179], [11.152, 6.408, 0.335], [13.228, 4.54, 6.23], [1.188, 0.865, 6.756]]}}, "structure_relaxed_by_dft": {"cubic_cell_side_angstrom": 13.517, "positions_angstrom": {"Ga": [[6.931, 4.405, 2.408], [2.762, 8.328, 9.83], [12.322, 10.736, 13.387], [7.588, 1.118, 8.671], [10.827, 2.806, 9.759], [5.877, 6.702, 4.623], [11.469, 9.542, 9.626], [1.819, 10.443, 6.254], [8.412, 6.016, 10.157], [9.184, 2.871, 5.29], [2.459, 4.294, 6.08], [12.398, 5.702, 3.941], [5.864, 10.509, 2.65], [0.282, 13.242, 2.891], [5.452, 12.006, 6.156], [12.671, 1.349, 5.336], [6.773, 9.759, 12.535], [6.896, 9.005, 8.71], [13.02, 13.461, 10.591], [0.91, 5.869, 2.596]], "Si": [[3.279, 8.455, 0.217], [3.948, 0.794, 10.16], [1.02, 5.792, 11.48], [8.253, 11.356, 13.508], [4.64, 9.699, 9.17], [4.975, 13.205, 0.281], [10.635, 0.558, 12.913], [4.058, 2.661, 4.866], [7.96, 0.591, 2.534], [9.148, 12.608, 11.769], [1.497, 2.401, 0.089], [7.893, 2.531, 12.407], [0.112, 3.67, 12.226], [12.711, 13.056, 12.91], [0.857, 11.81, 9.625], [11.418, 12.606, 2.581], [5.426, 13.054, 11.483], [13.356, 7.329, 12.761], [11.576, 3.946, 13.464], [6.817, 12.355, 1.477], [1.514, 6.393, 9.219], [1.195, 7.767, 1.12], [3.744, 11.201, 7.58], [2.932, 12.12, 0.592], [1.766, 12.489, 4.752], [12.784, 9.25, 11.618], [3.033, 10.448, 12.508], [7.46, 13.113, 6.806], [13.487, 6.786, 7.55], [10.181, 2.697, 12.069], [0.873, 8.187, 5.853], [3.672, 3.058, 2.575], [5.003, 10.746, 11.231], [4.873, 1.917, 0.873], [9.971, 11.488, 9.8], [10.123, 0.786, 1.667], [11.192, 2.868, 2.096], [1.428, 3.529, 2.165], [7.16, 2.396, 1.177], [11.373, 7.492, 8.34], [1.385, 9.987, 10.954], [8.551, 0.577, 4.881], [1.098, 0.132, 0.642], [13.24, 2.151, 3.077], [10.32, 4.433, 3.707], [7.489, 0.594, 11.041], [2.608, 12.931, 8.712]], "Te": [[4.545, 5.347, 1.932], [8.95, 3.292, 7.955], [10.139, 10.456, 1.516], [12.069, 8.3, 4.67], [0.149, 9.903, 2.0], [5.792, 8.326, 1.007], [9.823, 7.233, 6.371], [3.234, 10.735, 2.751], [5.077, 1.962, 8.279], [2.59, 6.657, 4.633], [3.29, 4.753, 8.513], [7.256, 6.545, 7.797], [13.069, 10.916, 7.661], [6.823, 4.739, 11.753], [11.04, 5.702, 10.102], [8.609, 10.889, 7.649], [8.46, 8.605, 10.887], [0.02, 2.533, 9.913], [6.431, 3.683, 5.012], [11.011, 0.1, 8.877], [6.543, 9.811, 5.019], [3.505, 6.618, 11.933], [10.826, 12.815, 5.09], [8.638, 6.237, 2.952], [4.152, 0.036, 4.299], [3.661, 2.79, 12.213], [11.273, 6.436, 0.421], [13.237, 4.513, 6.338], [1.415, 0.853, 6.77]]}}, "structure_as_vasp_had_left_it": {"cubic_cell_side_angstrom": 13.514, "positions_angstrom": {"Ga": [[6.938, 4.323, 2.546], [2.758, 8.334, 9.782], [12.327, 10.753, 13.328], [7.615, 1.147, 8.666], [10.828, 2.931, 9.769], [5.743, 6.531, 4.778], [11.479, 9.562, 9.567], [1.824, 10.444, 6.274], [8.403, 6.053, 10.162], [9.76, 2.695, 5.384], [2.294, 3.533, 6.442], [12.428, 5.814, 3.769], [5.844, 10.536, 2.698], [0.245, 13.159, 2.903], [5.469, 12.014, 6.165], [12.28, 1.406, 5.467], [6.73, 9.773, 12.54], [6.882, 9.026, 8.714], [13.018, 13.505, 10.565], [1.028, 5.914, 2.609]], "Si": [[3.26, 8.495, 0.188], [3.933, 0.834, 10.19], [1.003, 5.82, 11.449], [8.222, 11.375, 13.494], [4.628, 9.745, 9.157], [4.967, 13.225, 0.293], [10.616, 0.575, 12.894], [4.06, 2.63, 4.862], [7.98, 0.606, 2.539], [9.128, 12.623, 11.757], [1.496, 2.482, 0.089], [7.889, 2.557, 12.42], [0.106, 3.714, 12.206], [12.699, 13.087, 12.891], [0.866, 11.848, 9.606], [11.382, 12.542, 2.531], [5.418, 13.079, 11.49], [13.335, 7.348, 12.734], [11.581, 3.961, 13.465], [6.808, 12.371, 1.499], [1.502, 6.371, 9.177], [1.2, 7.767, 1.071], [3.731, 11.267, 7.595], [2.895, 12.177, 0.573], [1.888, 12.279, 4.523], [12.777, 9.257, 11.569], [3.001, 10.493, 12.485], [7.481, 13.149, 6.785], [13.508, 6.785, 7.483], [10.174, 2.721, 12.079], [0.916, 8.191, 5.812], [3.663, 3.065, 2.596], [4.977, 10.778, 11.225], [4.874, 1.933, 0.895], [9.967, 11.505, 9.787], [10.133, 0.777, 1.655], [11.27, 2.836, 2.081], [1.432, 3.543, 2.188], [7.164, 2.397, 1.187], [11.4, 7.495, 8.297], [1.374, 10.003, 10.912], [8.626, 0.573, 4.873], [1.052, 0.226, 0.62], [13.282, 2.104, 3.099], [10.43, 4.418, 3.71], [7.479, 0.625, 11.046], [2.588, 13.022, 8.693]], "Te": [[4.589, 5.347, 2.015], [8.999, 3.317, 7.906], [10.127, 10.422, 1.431], [12.063, 8.36, 4.67], [0.098, 9.872, 1.973], [5.754, 8.355, 1.034], [9.832, 7.256, 6.349], [3.17, 10.705, 2.69], [5.085, 1.976, 8.305], [2.621, 6.734, 4.607], [3.307, 4.748, 8.531], [7.246, 6.559, 7.799], [13.064, 10.984, 7.64], [6.831, 4.778, 11.781], [11.046, 5.757, 10.115], [8.593, 10.911, 7.646], [8.446, 8.637, 10.898], [0.017, 2.582, 9.894], [6.475, 3.409, 5.081], [10.976, 0.153, 8.89], [6.478, 9.767, 5.048], [3.49, 6.646, 11.915], [10.771, 12.558, 5.007], [8.661, 6.145, 3.049], [4.174, 0.054, 4.309], [3.678, 2.838, 12.231], [11.262, 6.454, 0.437], [13.251, 4.504, 6.267], [1.282, 0.869, 6.776]]}}, "electronic_dielectric_constant": null, "notes_on_the_results": {"why_null": "Values of youngs_modulus_gpa, bulk_modulus_gpa and shear_modulus_gpa that aren't known to be sound are left out."}, "run_times": ["melt and quench on a learned NEP in LAMMPS, and an anneal on PET-MAD-S 1.6, 6 runs (96 to 104 atoms): 1,463 to 1,993 s each on 4 vCPUs (AMD EPYC).", "r²SCAN+rVV10 relaxation in our DFT code, 6 runs (96 to 104 atoms): 33 to 83 s each on 8 vCPUs (AMD EPYC).", "r²SCAN optical spectrum and HSE06 levels in our DFT code, 6 runs (96 to 104 atoms): 63 to 330 s each on 16 vCPUs (AMD EPYC, Intel Xeon)."]}